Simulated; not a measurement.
{"formula": "GaSe", "space_group": "P6_3/mmc", "property": "point defect", "of": {"defect": "N on Se's site"}, "method": {"name": "HSE06 supercell at one k-point, with the atoms held where r²SCAN+rVV10 left them after a search in PBEsol, and corrected for its size", "program": "VASP 6.6.1, with our DFT code for the band gap and the permittivities, and pydefect 0.10.1 for the correction", "known_error": "Only two deep acceptors' levels were checked, which were 0.06 and 0.13 eV deeper than measured."}, "notes": ["Charges from +1 to −1 were calculated, in a supercell of 56 atoms whose images lie 9.9 Å apart. There, at one mean-value k-point, away from Γ, VASP relaxed six defect structures with PBEsol, and then, with r²SCAN+rVV10, the best at each charge that the defect held. A relaxation stops, often at its first step in the second functional, once it is predicted to gain under 4 meV more in the first or 8 meV in the second, and that gain is counted. One that runs out of steps may have up to 50 meV left. The size correction (after Kumagai and Oba) uses a static permittivity of 6.0 to 10.3 by axis.", "Only the nearest neighbours are listed, so longer bonds may be left out.", "The remaining notes are on the crystal's structure and ground state.", "The gap in r²SCAN+rVV10 is typically 20 to 30% too narrow, by our tests."], "structure": {"cell": {"a": 3.754, "c": 16.115}, "sites": [["Ga", "4f", "1/3", "2/3", 0.1745], ["Se", "4f", "1/3", "2/3", 0.6027]], "relaxed_in": "r²SCAN+rVV10", "starting_structure": "a measured one from the Crystallography Open Database"}, "values": {"host_band_gap_eV": 1.88, "stable_charges": [0, -1], "transition_levels": [{"charges": "0/-1", "above_valence_band_eV": 0.24, "below_conduction_band_eV": 1.64}]}, "ground_state": {"method": "r²SCAN+rVV10", "program": "our DFT code", "energy_above_hull_meV_per_atom": 0, "magnetic_order": "none"}, "notes_on_the_results": {"notes": ["VASP then ran HSE06 on two of the defect's structures and on the perfect cell, with the atoms held. Those are the states that were stable in r²SCAN or might become so, and the hybrid hasn't tested any other charge. The valence-band top is the perfect cell's highest level, moved by r²SCAN's step from its k-point to the true top, and the gap of 1.9 eV is HSE06's by our DFT code.", "As the Fermi level rises through the gap, the defect's charge goes from 0 to −1. (0/−1) lies 0.24 eV above the valence-band top and 1.64 eV below the conduction-band bottom. No positive state was found to be stable in the gap.", "Counting from the valence-band top, the study from r²SCAN+rVV10's energies, in the same gap, has (0/−1) at 0.22 eV.", "At a charge of −1, it has 3 Ga at 1.92 Å, where Se had 3 Ga at 2.46 Å, and lies 0.5 Å off the site. At a charge of 0, with one unpaired electron and 48% of the atoms' spin on one N, it has 3 Ga at 1.94 Å, where Se had 3 Ga at 2.46 Å, and lies 0.6 Å off the site."]}, "run_times": {"this_property": ["Our DFT code, r²SCAN single point, 2 runs (8 atoms): 7 s (72 k-points) and 7 s (300 k-points) on 4 vCPUs (AMD EPYC).", "Our DFT code, r²SCAN single point with band energies, 3 runs (8 atoms): from 6 s (72 k-points, bands at 8 k-points) to 11 s (72 k-points, bands at 56 k-points) on 4 vCPUs (AMD EPYC), summing to 23 s.", "Our DFT code, HSE06 single point with band energies (8 atoms, 98 k-points, bands at 3 k-points): 51 s on 16 vCPUs (AMD EPYC).", "Our DFT code, r²SCAN DFPT Γ-point phonons, permittivity and Born charges with their ground state (8 atoms, 128 k-points, 432-point k-mesh for the density and further k-points of its own for the field's response): 32 s on 16 vCPUs (AMD EPYC).", "pydefect, finite-size charge corrections, 7 runs: 2 to 4 s each on 4 vCPUs (AMD EPYC), summing to 18 s.", "Its runs, timed or not, include those on the perfect crystal, and the semilocal search for the defect's structures."]}}